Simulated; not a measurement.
{"formula": "CuAlO2", "space_group": "R-3m", "property": "relaxed structure and ground state", "method": {"name": "revPBE", "program": "dft", "in_general": "The crystal is relaxed with density functional theory in a plane-wave PAW code, using revPBE, a GGA functional, with spin. DFT starts from a learned potential's guess (PET-MAD or PET-OMat) where that lies near the starting structure, and from the starting structure too where the guess goes far. A few collinear magnetic orders are tried wherever a moment survives, and the relaxation keeps the starting symmetry unless such an order lowers it. All this is at 0 K, for perfectly ordered crystals, without zero-point energy, spin–orbit coupling, a Hubbard U or long-range dispersion forces."}, "structure": {"cell": {"a": 2.903, "c": 17.205}, "sites": [["Cu", "3a", 0, 0, 0], ["Al", "3b", 0, 0, 0.5], ["O", "6c", 0, 0, 0.1101]], "relaxed_in": "revPBE", "starting_structure": "a calculated one from the Materials Project", "before_relaxation": {"space_group": "R-3m", "cell": {"a": 2.842, "c": 16.943}, "sites": [["Cu", "3a", 0, 0, 0], ["Al", "3b", 0, 0, 0.5], ["O", "6c", 0, 0, 0.1099]]}}, "values": {"volume_Å3_per_atom": 10.46, "density_g_per_cm3": 4.86, "formation_energy_eV_per_atom": -1.907, "band_gap_eV": 1.72, "least_direct_gap_eV": 2.64, "magnetic_order": "none"}, "notes_on_the_results": {"notes": ["Relaxed CuAlO₂: space group R-3m, 4 atoms in the primitive cell, 10.46 Å³ per atom, 4.86 g/cm³", "Neighbours: Cu has 2 O at 1.89 Å (180° apart) and 6 Cu at 2.90 Å. Al has 6 O at 1.94 Å [AlO₆ octahedron, angles 83 to 97°]. O has 1 Cu at 1.89 Å and 3 Al at 1.94 Å. The shortest Al–Al distance is 2.90 Å and Cu–Al 3.32 Å.", "Formation energy: −1.907 eV per atom, from fcc Cu (space group Fm-3m), fcc Al (space group Fm-3m) and O₂ molecules.", "Magnetism: no moments survive from a start with parallel spins.", "Band gap (revPBE): 1.72 eV, indirect, from a point near k = (0.14, 0.43, 1) to Γ. The least direct gap is 2.64 eV, at a point near k = (0.45, 0, 1.14). Here k is in the reciprocal axes of the conventional cell."]}, "run_times": {"this_calculation": ["revPBE single point, 2 runs (4 atoms): 5 s (256 k-points, spin-polarised) and 5 s (1,323 k-points) on 4 vCPUs (Intel Xeon).", "revPBE relaxation (4 atoms, 256 k-points, 6 steps): 5 s on 4 vCPUs (Intel Xeon).", "revPBE single point with band energies, 3 runs (4 atoms, 256 k-points): from 3 s (bands at 155 k-points) to 3 s (bands at 11 k-points) on 4 vCPUs (AMD EPYC), summing to 9 s.", "Together these used 96 vCPU-seconds."]}}